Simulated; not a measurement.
{"formula": "C7H10OS4Si", "space_group": "P-1", "property": "orbital make-up of the electronic states", "method": {"name": "r²SCAN+rVV10, with Löwdin's projections of the states", "program": "our DFT code", "known_error": "In our tests on 61 crystals, our DFT code and VASP agreed within 0.05 eV on a centre and 1 point on a share nine times in ten, but another choice of orbitals often changes a share by 10 to 60% of itself, and typically moves a centre by 0.1 eV, or by 0.3 for an early metal's d and 0.7 for a metal's p."}, "notes": ["Our DFT code projects the states on free atoms' orbitals, made orthogonal by Löwdin's method, and our own script averages over energy, so counts and shares are approximate.", "A shell's centre is the mean energy of the middle 80% of its filled states, over all its element's atoms, and its marks are the means around their 10% and 90% points. Its count includes its share of the bonds, so a formally empty shell has one too.", "What a shell has below the lowest energy that is counted, as in the 2s bands of N, O and F, is left out, so its count can be short.", "Energies are from the valence-band top, and states are counted down to −12 eV. A shell may have gaps between its marks, so its centre is a mean and needn't be a level. Weight in a distant band can pull a mark far out, and the centre too.", "The shares of the highest filled and the lowest empty state are means over any states that are degenerate with them. Those within 0.3 eV can differ, since a flatter band nearby can outweigh that state.", "The rest of the states lies in shells that aren't named, such as most elements' outer s, or in no orbital, as between the atoms.", "The remaining notes are on the crystal's structure and ground state.", "In a crystal of molecules, the gap in r²SCAN+rVV10 was typically 35 to 45% narrower than by G₀W₀ in our tests."], "structure": {"cell": {"a": 6.021, "b": 8.48, "c": 11.602, "alpha": 68.16, "beta": 84.82, "gamma": 83.82}, "sites": [["H", "2i", 0.0533, 0.4386, 0.432], ["H", "2i", 0.0622, 0.3668, 0.1587], ["H", "2i", 0.0864, 0.0883, 0.3981], ["H", "2i", 0.2596, 0.7569, 0.7488], ["H", "2i", 0.3123, 0.3941, 0.5006], ["H", "2i", 0.2678, 0.7166, 0.6087], ["H", "2i", 0.3353, 0.3227, 0.1059], ["H", "2i", 0.3129, 0.0374, 0.4954], ["H", "2i", 0.2985, 0.5449, 0.7535], ["H", "2i", 0.3462, 0.0061, 0.3519], ["Si", "2i", 0.352, 0.3116, 0.317], ["C", "2i", 0.0732, 0.7268, 0.1285], ["C", "2i", 0.0886, 0.7526, 0.2362], ["C", "2i", 0.2336, 0.4435, 0.411], ["C", "2i", 0.2362, 0.3922, 0.1584], ["C", "2i", 0.2674, 0.0901, 0.3987], ["C", "2i", 0.2892, 0.0737, 0.8565], ["C", "2i", 0.339, 0.6759, 0.6997], ["O", "2i", 0.4616, 0.9829, 0.8735], ["S", "2i", 0.1284, 0.1197, 0.7252], ["S", "2i", 0.1637, 0.1797, 0.9552], ["S", "2i", 0.2702, 0.6142, 0.0613], ["S", "2i", 0.2977, 0.6667, 0.3425]], "relaxed_in": "r²SCAN+rVV10", "starting_structure": "a measured one from the Crystallography Open Database"}, "values": {"filled_shells": {"H 1s": {"electrons_per_atom": 0.6, "centre_eV": -5.02, "lower_mark_eV": -8.9, "upper_mark_eV": -3.0}, "Si 3p": {"electrons_per_atom": 1.6, "centre_eV": -3.43, "lower_mark_eV": -8.1, "upper_mark_eV": -1.1}, "C 2p": {"electrons_per_atom": 3.1, "centre_eV": -4.79, "lower_mark_eV": -8.2, "upper_mark_eV": -1.9}, "O 2p": {"electrons_per_atom": 4.5, "centre_eV": -4.24, "lower_mark_eV": -7.3, "upper_mark_eV": -1.1}, "S 3p": {"electrons_per_atom": 3.9, "centre_eV": -3.24, "lower_mark_eV": -7.6, "upper_mark_eV": -0.3}}, "shares_within_0.3_eV_of_the_valence_band_top_percent": {"S 3p": 67, "C 2p": 18, "O 2p": 6, "Si 3p": 3, "H 1s": 2, "the rest": 3}, "shares_within_0.3_eV_of_the_conduction_band_bottom_percent": {"C 2p": 61, "S 3p": 17, "O 2p": 2, "H 1s": 2, "Si 3p": 1, "the rest": 17}, "shares_of_the_highest_filled_state_percent": {"S 3p": 58, "C 2p": 26, "O 2p": 9, "H 1s": 2, "Si 3p": 1, "the rest": 3}, "shares_of_the_lowest_empty_state_percent": {"C 2p": 59, "S 3p": 17, "O 2p": 3, "H 1s": 2, "Si 3p": 1, "the rest": 17}}, "ground_state": {"method": "r²SCAN+rVV10", "program": "our DFT code", "energy_above_hull_meV_per_atom": 269, "magnetic_order": "none"}, "notes_on_the_results": {"notes": ["The remaining notes are on the crystal's structure and ground state.", "Its volume ends 6% smaller than in the measured structure from which it began. The calculation leaves out thermal and zero-point expansion."]}, "run_times": {"this_property": ["Our DFT code, r²SCAN+rVV10 single point with density of states (46 atoms, 60 k-points, 420-point k-mesh for the density of states): 2.5 min on 16 vCPUs (Intel Xeon)."]}}